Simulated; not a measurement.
{"formula": "BaYAuS3", "space_group": "Cmcm", "property": "point defect", "of": {"defect": "S vacancy", "site": ["S", "8f", 0, 0.3651, 0.5483]}, "method": {"name": "HSE06 supercell at one k-point, with the atoms held where r²SCAN left them after a search in PBEsol, and corrected for its size", "program": "VASP 6.6.1, with our DFT code for the band gap and the permittivities, and pydefect 0.10.1 for the correction", "known_error": "Seven anion vacancies' levels were 0.5 eV from measured ones on average."}, "notes": ["Only the nearest neighbours are listed, so longer bonds may be left out.", "The remaining notes are on the crystal's structure and ground state.", "The gap in r²SCAN is typically 20 to 30% too narrow, by our tests."], "caution": "Some of these results are doubtful; see the notes after them.", "structure": {"cell": {"a": 4.102, "b": 13.726, "c": 10.343}, "sites": [["Ba", "4c", 0, 0.2541, 0.25], ["Y", "4a", 0, 0, 0], ["Au", "4c", 0, 0.5402, 0.25], ["S", "4c", 0, 0.9249, 0.25], ["S", "8f", 0, 0.3651, 0.5483]], "relaxed_in": "r²SCAN", "starting_structure": "a calculated one from the Open Quantum Materials Database"}, "values": {"host_band_gap_eV": 2.48, "stable_charges": [2, 0], "further_charges_may_be_stable": true, "transition_levels": [{"charges": "+2/0", "above_valence_band_eV": 0.74, "below_conduction_band_eV": 1.74}]}, "ground_state": {"method": "r²SCAN", "program": "our DFT code", "energy_above_hull_meV_per_atom": 72, "magnetic_order": "none"}, "notes_on_the_results": {"notes": ["By its imaginary polar vibration the perfect crystal would distort at 0 K, and these numbers are for the undistorted form.", "Charges from +2 to 0 were calculated, in a supercell of 60 atoms whose images lie 10.3 Å apart. There, at one mean-value k-point, away from Γ, VASP relaxed seven defect structures with PBEsol, and then, with r²SCAN, the best at each charge that the defect held. A relaxation stops, often at its first step in the second functional, once it is predicted to gain under 4 meV more in the first or 8 meV in the second, and that gain is counted. One that runs out of steps may have up to 50 meV left. The size correction (after Kumagai and Oba) uses a static permittivity taken as 14 to 28 by axis. In our DFT code's perturbation theory with r²SCAN a polar vibration is imaginary, at 24i cm⁻¹, so the crystal has no static permittivity of its own, and that vibration is taken as real and very soft. Of two sites it is on the one that is lowest at a charge of +2, by 0.11 eV in PBEsol. Its other charges were started only there, and on another site its levels may differ.", "VASP then ran HSE06 on three of the defect's structures and on the perfect cell, with the atoms held. Those are the states that were stable in r²SCAN or might become so, and the hybrid hasn't tested any other charge. The valence-band top is the perfect cell's highest level, moved by r²SCAN's step from its k-point to the true top, and the gap of 2.5 eV is HSE06's by our DFT code. These values leave out spin–orbit coupling, which narrows the ground state's gap by 0.02 eV.", "As the Fermi level rises through the gap, the defect's charge goes from +2 to 0. (+2/0) lies 0.74 eV above the valence-band top and 1.74 eV below the conduction-band bottom. It takes more than one electron at once (negative U), and there the charge +1 lies 0.16 eV higher. No negative state was found to be stable in the gap.", "Counting from the valence-band top, the study from r²SCAN's energies, in the same gap, has (+2/0) at 0.60 eV.", "At a charge of +2, its nearest Au (at first 2.46 Å away) moves about 0.4 Å outwards, and its 2 nearest Y (at first 2.81 Å away) move about 0.3 Å outwards. At a charge of 0, one Au atom nearby moves 1.0 Å towards the site, and then has 3 S at 2.88 to 3.00 Å, 2 Y at 2.93 Å and 2 Ba at 3.34 Å.", "No run was made at a negative charge, since the search stops where PBEsol shows no level of the defect's own for more electrons, so such a state isn't ruled out.", "HSE06 often makes so wide a gap too narrow, by a few tenths of an eV or, in the widest, by over 2 eV, so levels may lie further from one edge or both than is given, and one just inside the true gap may be missed."]}, "run_times": {"this_property": ["Our DFT code, r²SCAN single point (12 atoms, 48 k-points): 8 s on 4 vCPUs (AMD EPYC).", "Our DFT code, HSE06 single point with band energies (12 atoms, 48 k-points, bands at 1 k-point): 95 s on 16 vCPUs (AMD EPYC).", "Our DFT code, r²SCAN single point with band energies (12 atoms, 96 k-points, bands at 4 k-points): 12 s on 4 vCPUs (AMD EPYC).", "Our DFT code, r²SCAN DFPT Γ-point phonons, permittivity and Born charges with their ground state (12 atoms, 81 k-points, further k-points of its own for the field's response): 53 s on 16 vCPUs (AMD EPYC).", "Our DFT code, r²SCAN DFPT Γ-point phonons with their ground state (12 atoms, 288 k-points): 2.0 min on 16 vCPUs (AMD EPYC).", "pydefect, finite-size charge corrections, 9 runs: 1 to 3 s each on 4 vCPUs, summing to 17 s.", "Its runs, timed or not, include those on the perfect crystal, and the semilocal search for the defect's structures."]}}